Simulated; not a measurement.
{"formula": "Ti2TaFe3", "space_group": "P4/mmm", "property": "plasma frequency and Fermi velocity", "method": {"name": "r²SCAN", "program": "The DFT code and BoltzTraP2 26.3.1", "known_error": "In our tests on 28 metals, its plasma frequencies missed the measured ones by 13% in the median and were mostly too high, most of all in the magnets Fe and FeSn, at 1.7 and 2.6 times the measured."}, "notes": ["BoltzTraP2 interpolated the bands from 338 irreducible k-points. The sums over the Fermi surface are at 300 K, without spin–orbit coupling. The plasma frequency is Drude's, unscreened. All electrons are taken to have one mean free path λ, which isn't calculated. Correlations that make electrons heavier are left out.", "These are the figures of the magnetic order that is given, and can change much with that order.", "The remaining notes are on the crystal's structure and ground state.", "r²SCAN puts the magnetic metals Cr, Fe and Co too low in energy beside many of their compounds, so one that has been made can seem unstable, most of all where that element is among its competing phases.", "r²SCAN can give a metal moments that are too large, or that the real one lacks, and can choose the wrong order."], "caution": "The crystal's structure or ground state is in some doubt; see the notes after the results.", "values": {"plasma_frequency_eV": 3.55, "rms_fermi_velocity_1e5_m_per_s": 3.72, "resistivity_times_mean_free_path_1e-16_ohm_m2": 15.7, "lowest_plasma_frequency_eV": 1.88, "highest_plasma_frequency_eV": 4.13, "resistivity_times_mean_free_path_along_best_axis_1e-16_ohm_m2": 11.6, "resistivity_times_mean_free_path_along_worst_axis_1e-16_ohm_m2": 51.8}, "structure": {"cell": {"a": 3.02, "c": 8.897}, "sites": [["Ti", "2g", 0, 0, 0.3373], ["Ta", "1a", 0, 0, 0], ["Fe", "1d", 0.5, 0.5, 0.5], ["Fe", "2h", 0.5, 0.5, 0.1673]], "relaxed_in": "r²SCAN", "starting_structure": "a calculated one from the Alexandria database"}, "ground_state": {"method": "r²SCAN", "program": "dft", "energy_above_hull_meV_per_atom": 31, "magnetic_order": "antiferromagnetic", "kind_of_order_is_decided_in_this_method": false}, "notes_on_the_results": {"notes": ["The plasma frequency is 4.13 eV in the ab plane and 1.88 along c, with a root mean square of 3.55. On their own k-mesh, these sums have 0.47 states per eV and atom at the Fermi level.", "The resistivity times λ is 11.6 × 10⁻¹⁶ Ω m² in the ab plane and 51.8 along c, with a harmonic mean of 15.7.", "The remaining notes are on the crystal's structure and ground state.", "The magnetic order is undecided, since the lowest states are too close to rank with confidence."]}, "run_times": {"this_property": ["r²SCAN single point with band energies, 5 runs (12 atoms, 512 k-points, spin-polarised): from 22 s (bands at 63 k-points) to 53 s (bands at 320 k-points) on 16 vCPUs (AMD EPYC), summing to 3.1 min.", "BoltzTraP2, band interpolation and Boltzmann transport, 3 runs (12 atoms, 18 bands): from 5 s (63 irreducible k-points) to 7 s (338 irreducible k-points) on 4 vCPUs (AMD EPYC), summing to 17 s.", "Together these used 50 vCPU-minutes."]}}